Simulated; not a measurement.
{"formula": "Bi2Te2O7", "space_group": "C2/m", "property": "effective masses", "method": {"name": "r²SCAN without spin–orbit coupling or phonons, as the bare bands' conductivity masses, averaged over each edge's carriers at 300 K", "program": "The DFT code and BoltzTraP2 26.3.1", "known_error": "Without spin–orbit coupling, masses in compounds of Tl, Pb, Bi, Po or At can be far off, and in our tests on two lead chalcogenides were about four times the measured ones or more."}, "notes": ["A carrier's mass is the harmonic mean over directions.", "The distance to the next band is the least at one k-point, among the states within 0.1 eV of the edge.", "Spin–orbit coupling on its heavy atoms can change the masses markedly.", "Coordinates of k are in the reciprocal axes of the conventional cell.", "The remaining notes are on the crystal's structure and ground state.", "With spin–orbit coupling a gap in r²SCAN is usually too narrow, so it needn't be nearer the real one than the gap without."], "values": {"electron_mass_mₑ": 0.75, "electron_masses_by_direction_mₑ": {"at 31° from the normal to the ab plane": 0.5, "at 31° from a": 0.87, "along b": 1.2}, "electron_density_of_states_mass_mₑ": 0.77, "effective_density_of_conduction_states_at_300_K_per_cm3": 1.7e+19, "conduction_bottom_at": "Γ", "distance_to_the_next_conduction_band_eV": 0.22, "hole_mass_mₑ": 1.7, "hole_masses_by_direction_mₑ": {"normal to the ab plane": 1.1, "along a": 1.3, "along b": 7.6}, "hole_density_of_states_mass_mₑ": 4.1, "effective_density_of_valence_states_at_300_K_per_cm3": 2.1e+20, "valence_top_at": "zone-boundary point k = (0.5, 0.5, −0.5)", "distance_to_the_next_valence_band_eV": 0.43}, "structure": {"cell": {"a": 8.162, "b": 7.84, "c": 5.852, "beta": 98.36}, "sites": [["Bi", "4g", 0, 0.277, 0], ["Te", "4i", 0.2463, 0, 0.5757], ["O", "2c", 0, 0, 0.5], ["O", "4i", 0.5001, 0, 0.2274], ["O", "8j", 0.233, 0.1876, 0.7769]], "relaxed_in": "r²SCAN", "starting_structure": "a calculated one from the Alexandria database"}, "ground_state": {"method": "r²SCAN", "program": "dft", "energy_above_hull_meV_per_atom": 52, "magnetic_order": "none"}, "notes_on_the_results": {"notes": ["The remaining notes are on the crystal's structure and ground state.", "The crystal lies 52 meV per atom above another structure of this formula, one from the Materials Project in space group Pbcn.", "Without spin–orbit coupling, a wide gap in r²SCAN of an oxide of Bi is typically within about 10% of the measured edge of absorption."]}, "run_times": {"this_property": ["r²SCAN single point with band energies (11 atoms, 45 k-points, bands at 88 k-points): 13 s on 4 vCPUs (Intel Xeon).", "r²SCAN single point with band energies, 4 runs (11 atoms, 45 k-points): from 10 s (bands at 261 k-points) to 18 s (bands at 293 k-points) on 16 vCPUs, summing to 51 s.", "BoltzTraP2, band interpolation and Boltzmann transport (11 atoms, 5 bands, 602 irreducible k-points): 6 s on 4 vCPUs (AMD EPYC).", "Together these used 15 vCPU-minutes."]}}